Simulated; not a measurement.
{"formula": "Fe2As", "space_group": "P4/nmm", "property": "sound speeds, the Debye temperature, and rough estimates of the thermal conductivity", "method": {"name": "Christoffel's equation for sound, starting from the crystal as relaxed in vdW-DF2", "program": "VASP 6.6.1", "run_in": "vdW-DF2", "by_quantity": ["Debye temperature, longitudinal speed of sound, transverse speed of sound: vdW-DF2, from the elastic constants"], "in_general": "The elastic constants, from strained cells in the ground state's own method, give the speeds and the Debye temperature. Cahill's model gives the conductivity of a glass, and Slack's formula a rough one for the crystal, with no scattering calculated and the anharmonicity guessed from Poisson's ratio. In our test on 51 measured crystals, with r²SCAN's elastic constants, Slack's was typically off by a factor of 2.6, either way. The ground state's own program gives the stresses. Our own scripts fit the elastic constants to them, and apply the published formulas."}, "structure": {"origin_choice": 2, "cell": {"a": 3.988, "c": 5.761}, "sites": [["Fe", "2a", 0.75, 0.25, 0], ["Fe", "2c", 0.25, 0.25, 0.2674], ["As", "2c", 0.25, 0.25, 0.7175]], "relaxed_in": "vdW-DF2", "starting_structure": "a measured one from the Crystallography Open Database"}, "values": {"longitudinal_sound_speed_of_a_polycrystal_in_km/s": 3.86, "shear_sound_speed_of_a_polycrystal_in_km/s": 1.81, "Debye_mean_of_the_sound_speeds_in_km/s": 2.01, "highest_sound_speed_in_any_direction_in_km/s": 4.5, "lowest_sound_speed_in_any_direction_in_km/s": 1.45, "acoustic_impedance_of_a_polycrystal_in_MRayl": 26.1, "Debye_temperature_from_the_elastic_constants_in_K": 241, "least_lattice_thermal_conductivity_at_300_K_by_Cahill's_model_in_W/(m_K)": 0.64, "lattice_thermal_conductivity_at_300_K_by_Slack's_formula_in_W/(m_K)": null}, "notes_on_the_results": {"notes": ["Sound, from the elastic constants by VASP's vdW-DF2: in a polycrystal 3.86 km/s lengthwise and 1.81 in shear, from a bulk modulus of 71.0 GPa, a shear modulus of 22.2 GPa and a density of 6.76 g/cm³. Its acoustic impedance is 26.1 MRayl.", "The three waves' speeds in km/s are 4.06, 1.76 and 1.45 along a; 4.50, 1.45 and 1.45 along c. Over all directions they range from 1.45 to 4.50.", "Debye temperature: 241 K, from a mean speed of 2.01 km/s, which is over the single crystal's directions and weights the slowest waves most.", "Cahill's model gives 0.64 W/(m K) at 300 K for the conductivity that its lattice would have as a glass, which is roughly the least that it could have.", "In vdW-DF2 it is a metal, whose electrons carry and scatter heat, so Slack's estimate is left out."]}, "run_times": {"this_calculation": ["The learned potential PET-OMat, finite-difference Hessian to precondition DFT's relaxation, 5 runs (12 atoms): 10 to 12 s each on 4 vCPUs (Intel Xeon), summing to 56 s.", "VASP, vdW-DF2 relaxation in a fixed cell for the elastic constants, 5 runs (12 atoms, 1,125 k-points, spin-polarised): from 22 min (3 steps) to 11 h (8 steps) on 16 vCPUs, summing to 18 h.", "Together these used 287 vCPU-hours."]}}